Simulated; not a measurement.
{"defect": "Y in place of Al", "place": "0.5 Å into the amorphous InGaZnO₄ from interface 2, amorphous InGaZnO₄ over amorphous Al₂O₃", "stack": "amorphous Al₂O₃ on amorphous InGaZnO₄", "series": ["an impurity on one Al site of amorphous Al₂O₃ (at atom Al181) in a stack of amorphous Al₂O₃ on amorphous InGaZnO₄, by its element"], "model": "The clean cell has 270 atoms and is 11.0 × 11.0 Å in the plane. It repeats 14 Å of amorphous InGaZnO₄ and 11 Å of amorphous Al₂O₃, with no vacuum. The periodic stack has 14 Å of amorphous InGaZnO₄ and 11 Å of amorphous Al₂O₃, with two abrupt interfaces and no hydrogen. Both glasses were melted and quenched together, with walls to keep their cations from mixing, on the learned potential NEP89, and then annealed on the learned potential PET-MAD, while a restraint kept the layers from polarising along the normal. This one was chosen from 8 that r²SCAN relaxed, by their energies, gaps, built-in fields and odd coordinations. r²SCAN aged it by keeping whichever of 630 local disturbances lowered it, and relaxed its atoms and its period at a fixed area. The disorder of so small a cell leaves a built-in field of about 0.4 V/nm in the amorphous InGaZnO₄, in r²SCAN. It is one model of many possible local structures.", "method": "Plane-wave PAW DFT in our DFT code, with waves that fade out about a cutoff of 510 eV and end at 561, the one k-point (¼, ¼, ¼) and 0.01 eV of Gaussian smearing. The meta-GGA r²SCAN and the screened hybrid HSE06 each relaxed all the atoms, at a fixed lattice. The learned potential PET-MAD, which knows no charge, relaxed 82 starts near this site and proposed 23 forms. Rough neutral single points, and then the relaxed states' orbitals, suggested which charges could be stable with the Fermi level between about -0.1 and 4.2 eV on HSE06's scale below. No charge past ±4 was tried, nor past ±2 in a cell that differs from the clean one only by an O atom or an added H. r²SCAN relaxed the likeliest forms, and some that were built by rule, with the charge 0 or −1. In each charge that it held, it also relaxed any new form among the lowest two that another learned potential found from those forms and 32 or more distortions. That search had two rounds, whose starts and forms are counted together, repeats included. The second had more and other distortions, and handed up to twice as many forms to r²SCAN. HSE06 relaxed the lowest of them and further starts, with the charge 0 or −1. Each charge's lowest state was then solved again, in every functional, with a free spin and a search for lower electronic states. A charge counts only if it stays at the defect. Its periodic images are removed by this study's own solution of Komsa and Pasquarello's model, with a Gaussian charge and a fitted dipole between layers of calculated permittivity, lined up at the far atoms. As a check, HSE06 relaxed each state again in a cell of twice the area, without that search. A layer's band edges are calculated apart, in the same functional on a k-mesh, and lined up by the potential at its inner atoms. They are the bulk material's, and lack a thin layer's confinement, though a monolayer's are those of the lone sheet. A crystal's have r²SCAN's shift from spin–orbit coupling, which nothing else has, and a glass's lie in the tails of its bands. No energy has vibrations or temperature.", "known_errors": "Against 10 measured levels of dangling bonds at Si and SiC under SiO₂, HSE06 was 0.58 eV off on average (28% of the gap). That failed our check, as it did no better between like cases than predicting no change. On Si its +1/0 levels were on average 0.31 eV too low (28%), and its 0/−1 levels 0.13 eV too high (12%). On SiC those of a C adatom over a second-layer C, which may not be the measured centre, were 2.01 eV too high (62%). Against 46 measured levels of main-group defects in bulk crystals, placed in the middle of such stacks' channels, HSE06 gave a value for 43, and was 0.13 eV off on average (7% of the gap). That missed our marks, but beat predicting no change between like cases. Against 24 measured levels of transition metals placed likewise, HSE06 was 0.18 eV off on average (13% of the gap). That passed our check. Against 9 measured levels in insulators, which are less surely assigned, HSE06 gave a value for 7, and was 0.54 eV off on average (8% of the insulator's calculated gap), mostly too low. That missed our marks, but beat predicting no change between like cases. Against 36 measured valence offsets at insulators, HSE06 was 0.73 eV off on average (36% of their size), mostly too low. That missed our marks, but beat predicting no change between like cases. HSE06's isotropic hyperfine couplings were a median of 22% from 9 measured ones. That missed our marks, but beat predicting no change between like cases. This stack's HSE06 barrier for holes from amorphous InGaZnO₄ into amorphous Al₂O₃, as a mean over its interfaces, is 1.21 eV (127%) under one laboratory's measurement, and has the opposite sign, so which side's band edge is the higher is probably wrong here. A 4×4 k-mesh moved r²SCAN's formation energies of seven defects by up to 0.03 eV (about 1%) in a stack on Si that is 12 Å wide, and a Si vacancy's by 0.18 eV (about 5%) in one of 11 Å. The search for forms had one round unless the method says two, and it can miss a lower one, above all in a glass. After one round, a harder search put some charge over 0.1 eV lower in r²SCAN in 18 of 70 random defects, by 0.55 eV on average (19% of those formation energies) and up to 1.3. After two, a third round did so in 8 of 50 others, by 0.47 eV on average (23% of those formation energies) and up to 1.0. A state with fewer than two unpaired electrons had our DFT code's light search for lower electronic states, and its standard one lowered none of 180 such states. In 139 defects, VASP's r²SCAN levels on the same structures differed by 0.02 eV on average (0.8% of the first layer's HSE06 gap).", "notes": ["In HSE06 these atoms have left their sites in the clean stack, by up to 1.9 Å: in charge 0, Y271 and Zn46. The energies and levels of such a charge include that rearrangement.", "In HSE06's charge 0 the atoms that have moved or rebonded reach nearly or right across the cell, so that form may need its own periodic images. ", "None of the other charges that were tried gave HSE06 a deep level in that range. This cell can't show a shallow level.", "In HSE06 the valence band of amorphous Al₂O₃ reaches into the gap of amorphous InGaZnO₄, to 0.13 eV, so a level or a Fermi level under that lies in that band."], "conventions": "Edges, levels and orbitals count from each functional's own valence edge of amorphous InGaZnO₄, where that layer comes nearest to the defect. A formation energy has the Fermi level there, and exchanges atoms with hcp Y and fcc Al. A solid element has its r²SCAN structure, a dense k-mesh, and no spin unless it's Cr, Mn, Fe, Co or Ni. A hybrid's energy for a metal is a doubtful zero, as the program often warned there of an unstable state, and its search lowered Co and Ni by 0.1 to 0.3 eV an atom. Atoms keep their numbers in the clean stack. The near atoms' places count from the defect's centre, with z across the layers. Each is at its periodic image nearest that, so a bond may cross the cell's edge. An IAO charge is an atom's charge in our DFT code's intrinsic atomic orbitals.", "the_site_in_the_clean_stack_in_HSE06": {"atoms": [{"atom": "Al181", "bonds_angstrom": ["O 1.728", "O 1.745", "O 1.775", "O 1.779"], "bond_angles_degrees": [103.2, 106.9, 107.5, 108.1, 113.4, 117.9], "iao_charge": 1.31}]}, "band_edges_eV": {"HSE06": {"amorphous InGaZnO₄": {"valence": 0.0, "conduction": 2.62}, "amorphous Al₂O₃": {"valence": 0.13, "conduction": 5.56}}, "HISS": {"amorphous InGaZnO₄": {"valence": 0.0, "conduction": 3.55}, "amorphous Al₂O₃": {"valence": 0.06, "conduction": 6.57}}, "TASK": {"amorphous InGaZnO₄": {"valence": 0.0, "conduction": 2.47}, "amorphous Al₂O₃": {"valence": 0.02, "conduction": 6.14}}, "r²SCAN": {"amorphous InGaZnO₄": {"valence": 0.0, "conduction": 1.51}, "amorphous Al₂O₃": {"valence": 0.1, "conduction": 4.47}}}, "lowest held charges as the Fermi level rises through the gap of amorphous InGaZnO₄": {"HSE06": ["0"], "HISS": ["0"], "TASK": ["0"], "r²SCAN": ["0"]}, "charge_states": [{"charge": "0", "formation_energy_eV": {"HSE06": 0.27, "HISS": 0.37, "r²SCAN": 0.1}, "in_HSE06": {"net_spin_moment_mu_B": 0, "atoms": [{"atom": "Y271", "bonds_angstrom": {"O114": 2.142, "O135": 2.143, "O208": 2.158, "O65": 2.323, "O136": 2.371, "O109": 2.585}, "iao_charge": 1.3}, {"atom": "Ga5", "bonds_angstrom": {"O89": 1.872, "O135": 1.873, "O257": 1.878, "O121": 1.925}, "bond_angles_degrees": [95.2, 100.1, 102.0, 105.2, 121.6, 126.4], "iao_charge": 1.09, "iao_charge_in_the_clean_stack": 1.09}, {"atom": "O96", "bonds_angstrom": {"Ga19": 1.78, "Al143": 1.798}, "bond_angles_degrees": [118.6], "iao_charge": -0.84, "iao_charge_in_the_clean_stack": -0.8}, {"atom": "In25", "bonds_angstrom": {"O106": 2.108, "O225": 2.144, "O122": 2.2, "O229": 2.254}, "bond_angles_degrees": [77.7, 88.6, 91.8, 111.8, 119.5, 127.6], "iao_charge": 1.33, "iao_charge_in_the_clean_stack": 1.31}, {"atom": "O117", "bonds_angstrom": {"Ga8": 1.875, "In39": 2.28, "In31": 2.363}, "bond_angles_degrees": [83.9, 111.4, 125.4], "iao_charge": -0.82, "iao_charge_in_the_clean_stack": -0.82}, {"atom": "In39", "bonds_angstrom": {"O218": 2.059, "O102": 2.065, "O70": 2.098, "O261": 2.239, "O117": 2.28}, "iao_charge": 1.24, "iao_charge_in_the_clean_stack": 1.25}, {"atom": "O72", "bonds_angstrom": {"Ga1": 1.837, "Ga2": 1.873, "In21": 2.384}, "bond_angles_degrees": [111.2, 116.3, 117.7], "iao_charge": -0.8, "iao_charge_in_the_clean_stack": -0.8}, {"atom": "Zn46", "bonds_angstrom": {"O128": 1.917, "O114": 1.928, "O77": 2.141, "O92": 2.183}, "bond_angles_degrees": [80.3, 80.4, 95.4, 103.8, 165.7, 175.7], "iao_charge": 1.52, "iao_charge_in_the_clean_stack": 1.54}], "new_bonds_angstrom": {"In21–O72": 2.38, "In39–O117": 2.28, "Zn46–O77": 2.14, "Zn46–O128": 1.92, "O65–Y271": 2.32, "O86–Al185": 2.07, "O109–Y271": 2.58, "O114–Y271": 2.14, "O135–Y271": 2.14, "O136–Y271": 2.37, "O139–Al141": 2.15, "Al158–O194": 2.07, "Al162–O239": 2.15, "Al170–O222": 2.01, "Al187–O249": 1.83, "O208–Y271": 2.16}, "broken_bonds_angstrom": {"Ga5–O96": 2.65, "In25–O117": 2.51, "In39–O72": 3.12, "Zn46–O65": 2.95, "Zn46–O136": 3.47, "O89–Al143": 2.92, "O97–Al187": 2.93, "Al165–O222": 2.92}, "largest_move_of_a_host_atom_angstrom": {"within 5 Å": 1.58, "beyond": 0.69}, "included_correction_for_periodic_images_eV": 0.0, "near_atoms_angstrom": {"Y271": [0.0, 0.0, 0.0], "O114": [2.06, 0.51, -0.29], "O135": [-0.21, -2.12, 0.19], "O208": [-0.53, -0.33, -2.07], "O65": [-0.14, 1.46, 1.81], "O136": [-0.75, 2.03, -0.98], "O109": [-2.39, 0.18, 0.98], "Al185": [-0.53, 1.34, -2.68], "Zn55": [-2.42, 1.97, 0.1], "In32": [-2.34, -2.21, 0.53], "Zn46": [2.39, 2.24, 0.5], "In35": [-1.57, 0.23, 3.02], "Al166": [-1.64, -1.61, -2.57], "O256": [-1.54, -1.92, 2.57], "O249": [1.27, 1.3, -3.14], "O209": [-2.98, -1.56, -1.42], "In28": [3.64, -0.52, 0.47], "Ga19": [-0.02, 3.28, 1.95], "O77": [3.06, 0.98, 2.1], "Al143": [-0.16, 3.74, -1.09], "O92": [1.66, 3.39, -1.21], "Ga5": [-0.05, -3.97, 0.45], "O96": [0.11, 4.39, 0.56], "O121": [0.6, -3.99, 2.27], "O257": [-1.88, -4.27, 0.69], "O89": [1.0, -4.58, -0.97], "O128": [3.07, 3.97, 0.97], "In21": [2.89, -1.44, 6.14], "O261": [2.58, 1.76, 7.85], "Ga1": [-4.99, -0.43, 7.35], "O72": [4.3, -0.79, 7.94], "O122": [1.93, 1.61, -9.93], "O218": [5.08, 2.38, 8.84], "Ga2": [4.11, -1.75, 9.53], "In39": [3.52, 1.53, 9.87], "O70": [2.08, 3.04, 10.11], "O229": [4.6, 3.17, -9.6], "O102": [3.85, -0.32, 10.73], "In25": [3.4, 2.43, -11.36], "O225": [3.62, 0.32, -11.64], "In31": [3.29, 4.34, 11.16], "O117": [4.21, 2.3, 11.9], "O106": [1.9, 3.46, -12.42], "Ga8": [-5.0, 2.5, 12.44]}}, "higher_forms_without_the_electronic_search": {"r²SCAN": [{"eV_higher": 0.07, "net_spin_moment_mu_B": 0, "new_bonds_angstrom": {"Zn46–O77": 2.1, "Zn46–O128": 1.94, "O65–Y271": 2.44, "O73–Al151": 1.97, "O109–Y271": 2.57, "O114–Y271": 2.16, "O135–Y271": 2.25, "O136–Y271": 2.22, "O139–Al141": 2.09, "Al158–O194": 1.94, "Al162–O239": 2.1, "Al170–O222": 2.0, "Al185–O219": 1.93, "Al185–O236": 1.89, "Al187–O249": 1.8, "O208–Y271": 2.14}, "broken_bonds_angstrom": {"Ga5–O96": 2.55, "Zn46–O65": 2.97, "Zn46–O136": 3.32, "O89–Al143": 3.0, "O97–Al187": 3.06, "O136–Al185": 3.21, "Al141–O219": 2.73, "Al151–O233": 2.5, "Al159–O249": 2.57, "Al165–O222": 2.86}}, {"eV_higher": 0.21, "net_spin_moment_mu_B": 0, "new_bonds_angstrom": {"In39–O117": 2.31, "Zn46–O77": 2.17, "Zn46–O128": 1.92, "O65–Y271": 2.37, "O86–Al185": 2.1, "O109–Y271": 2.64, "O114–Y271": 2.14, "O135–Y271": 2.16, "O136–Y271": 2.47, "Al187–O249": 1.91, "O208–Y271": 2.15}, "broken_bonds_angstrom": {"Ga5–O96": 2.58, "In39–O72": 3.11, "Zn46–O65": 2.97, "Zn46–O136": 3.44, "O89–Al143": 2.54, "O97–Al187": 2.6}}, {"eV_higher": 0.27, "net_spin_moment_mu_B": 0, "new_bonds_angstrom": {"In39–O117": 2.36, "Zn46–O77": 2.16, "Zn46–O128": 2.19, "O73–Y271": 2.66, "O114–Y271": 2.13, "O135–Y271": 2.07, "Al170–O222": 2.04, "Al187–O249": 1.89, "O194–Y271": 2.17, "O208–Y271": 2.1}, "broken_bonds_angstrom": {"In39–O72": 3.08, "Zn46–O136": 3.06, "O97–Al187": 2.74, "Al165–O222": 2.87}}, {"eV_higher": 0.36, "net_spin_moment_mu_B": 0, "new_bonds_angstrom": {"O73–Y271": 2.51, "O114–Y271": 2.11, "O135–Y271": 2.06, "Al170–O222": 2.02, "O194–Y271": 2.14, "O208–Y271": 2.13}, "broken_bonds_angstrom": {"Ga5–O89": 2.38, "Al165–O222": 2.76}}, {"eV_higher": 0.39, "net_spin_moment_mu_B": 0, "new_bonds_angstrom": {"In39–O117": 2.35, "Zn46–O77": 2.17, "Zn46–O128": 2.16, "O73–Y271": 2.71, "O86–Al185": 2.29, "O114–Y271": 2.12, "O135–Y271": 2.07, "Al187–O249": 1.94, "O194–Y271": 2.14, "O208–Y271": 2.1}, "broken_bonds_angstrom": {"In39–O72": 3.1, "Zn46–O136": 3.12, "O97–Al187": 2.55}}]}}], "to_add_to_HSE06's_formation_energies_eV": {"with Al from amorphous Al₂O₃ that is in equilibrium with the element O": -7.49}, "charges_tried_and_not_held": {"HSE06": {"−1": "an electron lay in the stack's own empty states, wholly or in part"}, "r²SCAN": {"−1": "an electron lay in the stack's own empty states, wholly or in part"}}, "agreement_of_the_functionals": {"formation_energies_of_one_sign": "1 of 1"}, "run_times": ["r²SCAN relaxation in our DFT code, 7 runs (270 atoms): 71 to 347 s each on 16 vCPUs (AMD EPYC, Intel Xeon, Intel Xeon Platinum 8375C).", "search of the defect's forms with the learned potential PET-MAD, 2 runs (270 atoms): 517 to 730 s each on 16 vCPUs (AMD EPYC).", "r²SCAN single point with a search for lower states in our DFT code (270 atoms): 135 s on 16 vCPUs (AMD EPYC).", "r²SCAN rough single points on the proposed forms in our DFT code, 6 runs (270 atoms): 86 to 198 s each on 16 vCPUs (AMD EPYC, AMD EPYC 9755, Intel Xeon 6975P-C).", "relaxations with a learned potential, and not DFT, 2 runs (270 atoms): 11 to 20 s each on one shared H100.", "r²SCAN single point with a search for lower states in our DFT code (270 atoms): 15 s on one H100.", "r²SCAN relaxation in our DFT code, 4 runs (270 atoms): 13 to 18 s each on one H100.", "HSE06 relaxation in our DFT code (270 atoms): 19 s on one H200.", "HSE06 single point with a search for lower states in our DFT code (270 atoms): 35 s on one H200.", "HSE06 relaxation in our DFT code, 3 runs (270 to 540 atoms): 31 to 53 s each on one H100.", "HSE06 single point with a search for lower states in our DFT code (270 atoms): 39 s on one H100.", "HISS single point with a search for lower states in our DFT code, 2 runs (270 atoms): 59 to 63 s each on one H100.", "TASK single point with a search for lower states in our DFT code (270 atoms): 17 s on one H100.", "TASK single point with a search for lower states in our DFT code (270 atoms): 129 s on 16 vCPUs (AMD EPYC).", "HSE06 relaxation in our DFT code (540 atoms): 555 s on 60 vCPUs (Intel Xeon)."]}